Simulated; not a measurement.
{"formula": "Li2HfF6", "space_group": "P-31m", "property": "point defect", "of": {"defect": "Al on Hf's site"}, "method": {"name": "r²SCAN supercell at one k-point, searched from several starting structures in PBEsol, relaxed in VASP, given its energies by single points in our DFT code, corrected for its size, and set against HSE06's band edges", "program": "VASP 6.6.1 for the supercells' structures, with our DFT code for their energies, our DFT code for the band edges and the permittivity, and pydefect 0.10.1 for the correction", "known_error": "Twenty-four acceptors' levels were 0.26 eV from measured ones on average, and mostly too deep, and localised holes were up to 0.8 eV too deep; formation energies were 0.5 eV off for Schottky and Frenkel pairs, nearly all in halides, and a like calculation of neutral oxygen vacancies was 0.8 eV off. All those tests but the oxygen vacancies' had VASP's energies for the supercells, and not our DFT code's. The cells weren't relaxed again in our DFT code, which would usually change the energies only slightly. A capture's relaxation and emission peak are more sensitive to that."}, "notes": ["Charges from +1 to −1 were calculated, in a supercell of 72 atoms whose images lie 9.9 Å apart. There, at one mean-value k-point, away from Γ, VASP relaxed nine defect structures with PBEsol, and then, with r²SCAN, the best at each charge that the defect held. A relaxation stops, often at its first step in the second functional, once it is predicted to gain under 4 meV more in the first or 8 meV in the second, and that gain is counted. One that runs out of steps may have up to 50 meV left. The size correction (after Kumagai and Oba) uses a static permittivity of 7.9 to 9.8 by axis.", "The remaining notes are on the crystal's structure and ground state.", "The gap of a halide in r²SCAN is typically 25 to 35% too narrow, by our tests."], "caution": "Some of these results are doubtful; see the notes after them.", "structure": {"cell": {"a": 4.942, "c": 4.62}, "sites": [["Li", "2c", "1/3", "2/3", 0], ["Hf", "1b", 0, 0, 0.5], ["F", "6k", 0.3293, 0, 0.2442]], "relaxed_in": "r²SCAN", "starting_structure": "a measured one from the Crystallography Open Database"}, "values": {"host_band_gap_eV": 9.9, "stable_charges": [0, -1], "further_charges_may_be_stable": true, "transition_levels": [{"charges": "0/-1", "above_valence_band_eV": 3.6, "below_conduction_band_eV": 6.3, "kind": "hole localised at the defect"}], "formation_energy_with_fermi_level_at_valence_band_top_eV": {"+1": null, "0": 0.63, "-1": 4.24}, "formation_energy_with_fermi_level_in_mid_gap_eV": -0.71, "growth_for_these_energies": {"favours_the_defect": "most", "chemical_potentials_from_elements_at_0_K_eV": {"Al": -12.21, "Hf": -16.2}, "in_equilibrium_with": ["F₂ gas at 1000 K and 1 bar", "solid AlF₃ from the Materials Project", "solid Li₃AlF₆ from the Materials Project"]}, "unpaired_electrons": {"0": 1, "-1": 0}, "capture_of_a_carrier": {"charge_before": 0, "captures": "electron", "zero_phonon_line_eV": 6.3, "relaxation_energy_eV": 3.04, "mean_phonon_energy_meV": 59, "huang_rhys_factor": 51.2, "classical_barrier_to_nonradiative_capture_eV": 0.87, "emission_peak_if_radiative_eV": 3.26, "emission_width_at_300_K_eV": 1.11}}, "ground_state": {"method": "r²SCAN", "program": "our DFT code", "energy_above_hull_meV_per_atom": 0, "magnetic_order": "none"}, "notes_on_the_results": {"notes": ["Aligned by the mean electrostatic potential, HSE06's valence-band top lies 1.06 eV below r²SCAN's, and its conduction-band bottom 0.59 eV above r²SCAN's, whose gap is 8.25 eV with the supercell's settings. These values leave out spin–orbit coupling, which narrows the ground state's gap by 0.08 eV. Unless it is said below, a deep level stays put while those edges move, so its depth changes by that edge's shift.", "The formation energies and levels are from single points in our DFT code with r²SCAN, at the same k-point, on the structures that VASP relaxed: the perfect cell's and the defect's at charges of +1, 0 and −1, and also as the trapped hole distorts it. The elements' energies are our DFT code's too, as the chemical potentials are. The structures, the spins, the orbitals that decide which states count and the relaxation that follows a capture are VASP's. So are r²SCAN's own gap and band edges above, and the energy by which the perfect crystal traps a carrier, which therefore compares only roughly with the energies here.", "At the level (0/−1) the hole is localised on a pair of F that were 2.60 Å apart. Its energy is taken from the orbital that it empties, in the distorted cell with that orbital filled, since r²SCAN would spread it out, and moves with the valence-band top from r²SCAN to HSE06. It isn't known whether the defect can turn positive, since no starting structure put a second hole into the first one's distortion.", "At a charge of −1, it has 6 F at 1.85 Å, where Hf had 6 F at 2.01 Å. At a charge of 0 the defect has the localised hole. It is shared by two F, which close from 2.60 to 1.99 Å and hold 50% of its orbital each.", "At a charge of 0 the defect can capture an electron from the conduction-band bottom, which frees 6.30 eV. The atoms then move, by 3.5 amu^½ Å in mass-weighted distance, and give 3.04 eV to phonons, so the emission peaks at 3.26 eV. Of that relaxation, 0.82 eV is the correction for the cell's size, mostly for the ions' polarisation beyond it. The motion and its forces are only those within the cell. By the forces that set off that motion, the phonons' mean energy is 59 meV, and so the Huang–Rhys factor is 51. That makes the band 1.00 eV wide at half its height in the cold, and 1.11 eV at 300 K. The two states' parabolas cross 0.87 eV up, which is the classical barrier to capture without light. Any error in HSE06's gap passes into these energies. Stiff modes rule the phonons' mean energy, so the Huang–Rhys factor is a lower bound. The electron is taken from its band's edge, though by this method it first traps itself in this crystal, by 1.51 eV, which would lower the zero-phonon line by as much. In our tests in GaN, this method's emission peaks were 0.15 to 0.9 eV too low.", "By this method a hole also traps itself in the perfect crystal, by 2.02 eV, so no more than the rest of its depth binds it to the defect.", "F₂ is taken as no richer than at 1000 K and 1 bar, and all else is at 0 K. With the Fermi level less than 5.67 eV below the conduction-band bottom its energy is below zero, so it would form until it had pushed the Fermi level back.", "Only the nearest neighbours are listed, so longer bonds may be left out. HSE06 often makes so wide a gap too narrow, by a few tenths of an eV or, in the widest, by over 2 eV, so levels may lie further from one edge or both than is given, and one just inside the true gap may be missed. The edges' error also passes into the formation energies of charged states, and of those with a shallow or localised carrier.", "With two or more holes, this defect may have a lower structure than the search found, since the atoms around it can then bond or move in more ways than were tried. So the values that this is likeliest to change aren't given, and the others are for the structures that were found.", "The remaining notes are on the crystal's structure and ground state.", "Learned potentials relaxed some other structures of this formula and put them higher, and DFT didn't calculate them, so one may still be lower."]}, "run_times": {"this_property": ["Our DFT code, r²SCAN single point (9 atoms, 5×5×5 k-mesh): 7 s on 4 vCPUs (Intel Xeon).", "Our DFT code, HSE06 single point with band energies (9 atoms, 4×4×4 k-mesh, bands at 2 k-points): 8 s on 16 vCPUs (AMD EPYC).", "Our DFT code, r²SCAN single point with band energies (9 atoms, 252 k-points, bands at 4 k-points): 10 s on 4 vCPUs (Intel Xeon).", "Our DFT code, r²SCAN DFPT Γ-point phonons, permittivity and Born charges with their ground state (9 atoms, 5×5×5 k-mesh, further k-points of its own for the field's response): 13 s on 16 vCPUs (Intel Xeon).", "pydefect, finite-size charge corrections, 17 runs: 2 to 4 s each on 4 vCPUs, summing to 38 s.", "Our DFT code, r²SCAN single point, 5 runs (72 atoms, 1 k-point): from 17 s (charged cell) to 51 s (spin-polarised) on 4 vCPUs (Intel Xeon), summing to 2.8 min.", "Our DFT code, r²SCAN single point with band energies (9 atoms, 252 k-points, bands at 18 k-points): 12 s on 4 vCPUs (Intel Xeon).", "Its runs, timed or not, include those on the perfect crystal, and any on an element, but not those behind its hull of competing phases."]}}